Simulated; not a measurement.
{"formula": "Ba5SrIn3", "space_group": "P6_3/mcm", "property": "relaxed structure and formation energy", "method": {"name": "r²SCAN", "program": "dft", "known_error": "On alloys and other crystals with few anions or none in our tests, it missed measured formation enthalpies by 0.05 eV per atom and volumes by 1.5% on average. Its competing phases and elements may have used any of our builds. Put on one zero, their energies agreed within 0.13 meV per atom in nine of ten, but about one magnetic run in fifty ended in another state."}, "notes": ["A learned potential took the relaxation's first steps, and DFT finished it. No distortion of lower symmetry was looked for, except any that an order of spins or orbitals brings, so the crystal may be unstable against one.", "The hull is built from a list of measured and predicted phases of these elements, in the same method. Most of those were relaxed by a learned potential and then loosely by DFT, which in a few left the potential's cell as it was.", "The states at the Fermi level are averaged over about 0.1 eV.", "A label such as Ba1 counts that element's sites, in the structure's order.", "The formation energy is relative to bcc Ba, fcc Sr (ferromagnetic in r²SCAN, unlike the real metal; the moments lower that metal by about 8 meV per Sr atom) and tetragonal In.", "Our list of phases has no other structure of this formula, so none was compared."], "values": {"formation_energy_eV_per_atom": -0.398, "energy_above_hull_meV_per_atom": 39, "cohesive_energy_eV_per_atom": 2.53, "band_gap_eV": 0.0, "states_at_fermi_level_per_eV_per_atom": 1.12, "unenhanced_sommerfeld_coefficient_mJ_per_K2_per_mol_of_atoms": 2.65, "density_g_per_cm3": 4.86, "volume_Å3_per_atom": 42.43, "magnetic_order": "none", "dimensions_of_bonding": 3, "is_polar": false, "nearest_neighbours_Å": {"Ba–In": 3.43, "Sr–In": 3.99, "Ba–Ba": 4.03}, "neighbours": {"Ba1": "8 Ba (6 at 4.03 and 2 at 4.10 Å) and 6 In at 4.03 Å", "Ba2": "5 In (2 at 3.43, 1 at 3.51 and 2 at 4.10 Å), 2 Sr at 4.00 Å and 4 Ba at 4.03 Å", "Sr": "6 In at 3.99 Å, 6 Ba at 4.00 Å and 2 Sr at 4.10 Å", "In": "9 Ba (3 at 3.43 to 3.51 and 6 at 4.03 to 4.10 Å) and 2 Sr at 3.99 Å"}, "lowest_mixture_of_other_formulas": [{"formula": "Ba28In11", "space_group": "Imm2", "share_of_atoms": 0.61, "formation_energy_eV_per_atom": -0.395, "structure_is_by_analogy": true}, {"formula": "BaIn", "space_group": "Cmcm", "share_of_atoms": 0.235, "formation_energy_eV_per_atom": -0.579, "structure_is_from": "the Materials Project"}, {"formula": "Sr28In11", "space_group": "Imm2", "share_of_atoms": 0.155, "formation_energy_eV_per_atom": -0.388, "structure_is_from": "the Materials Project"}], "energy_above_that_mixture_meV_per_atom": 39}, "structure": {"cell": {"a": 10.371, "c": 8.199}, "sites": [["Ba", "4d", "1/3", "2/3", 0], ["Ba", "6g", 0.3317, 0, 0.25], ["Sr", "2b", 0, 0, 0], ["In", "6g", 0.6697, 0, 0.25]], "relaxed_in": "r²SCAN", "before_relaxation": {"source": "a calculated one from the Alexandria database", "space_group": "P6_3/mcm", "cell": {"a": 10.476, "c": 8.136}, "sites": [["Ba", "4d", "1/3", "2/3", 0], ["Ba", "6g", 0.3315, 0, 0.25], ["Sr", "2b", 0, 0, 0], ["In", "6g", 0.6697, 0, 0.25]]}}, "notes_on_the_results": {"notes": ["The relaxed crystal is itself among the listed phases, one from Alexandria.", "No lower state came from starting with parallel or opposed spins. The first, coarse run had moments, which died in the relaxation."]}, "run_times": {"relaxation_and_ground_state": ["The learned potential PET-MAD, first guess at the structure, which DFT may not use (18 atoms): 13 s on 4 vCPUs (Intel Xeon).", "r²SCAN single point, 2 runs (18 atoms): 19 s (80 k-points, light settings) and 43 s (3×3×3 k-mesh, spin-polarised) on 4 vCPUs.", "r²SCAN single point, 7 runs (spin-polarised, light settings): from 15 s (18 atoms, 80 k-points) to 74 s (36 atoms, 40 k-points) on 16 vCPUs, summing to 4.2 min.", "r²SCAN relaxation, 3 runs (18 atoms): from 18 s (150 k-points, 3 steps) to 43 s (80 k-points, spin-polarised, 6 steps) on 16 vCPUs (AMD EPYC), summing to 1.7 min.", "r²SCAN single point with band energies (18 atoms, 80 k-points, bands at 60 k-points): 23 s on 16 vCPUs (AMD EPYC).", "Together these used 1.8 vCPU-hours."]}}